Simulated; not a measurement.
{"formula": "AgCuHgSiS4", "space_group": "I-4", "property": "surface energy and band edges", "of": {"face": "(1 1 2)", "terminations": ["S, with 2 S at 0.27 Å beneath it as cut", "S, with AgCuHgSi at 2.14 Å beneath it as cut"]}, "method": {"name": "r²SCAN on a slab, with HSE06 for the band edges that are marked so", "program": "dft", "known_error": "In our tests on ten faces, ionisation energies were on average 0.4 eV off in HSE06 and 0.8 in r²SCAN, and up to 1.1 and 1.7 too low (MgO), and seven faces' affinities 0.3 and 0.4 eV off on average, and up to 0.9 and 1.2; the surface energy is untested."}, "notes": ["The cut parts a slightly buckled plane of atoms, and a face that ends in the whole plane can have very different values.", "The cut breaks 3.8 Ag–S (2.53 Å), 3.8 Cu–S (2.29 Å) and 3.8 Hg–S (2.60 Å) bonds per nm², for the two new faces together.", "The slab's two sides differ, so its energy and stress are their means, and any pair of numbers is in the order of the terminations.", "The slab is bare and stoichiometric. A learned potential (PET-OMat) chose its cut and starting positions, from which r²SCAN relaxed it, with its middle held. A reconstruction may have been missed.", "The values leave out spin–orbit coupling.", "The remaining notes are on the crystal's structure and ground state.", "r²SCAN puts Cu's and Ag's filled d levels too high, so such a compound's gap is typically 0.6 to 1.1 eV too narrow, and can close."], "values": {"mean_surface_energy_J_per_m2": 0.45, "ionisation_energy_eV": [5.71, 6.5], "electron_affinity_eV": [5.1, 5.88], "ionisation_energy_hse06_eV": [6.35, 7.17], "electron_affinity_hse06_eV": [4.89, 5.71], "mean_tensile_surface_stress_averaged_over_directions_N_per_m": 0.1, "outer_atoms_move_out_from_slab_middle_A": [{"S": 0.12}, {"S": 0.13}]}, "structure": {"cell": {"a": 5.574, "c": 10.657}, "sites": [["Ag", "2a", 0, 0, 0], ["Cu", "2b", 0, 0, 0.5], ["Hg", "2c", 0, 0.5, 0.25], ["Si", "2d", 0, 0.5, 0.75], ["S", "8g", 0.197, 0.2662, 0.6277]], "relaxed_in": "r²SCAN", "starting_structure": "a calculated one from the Open Quantum Materials Database", "slab": {"atoms": 48, "thickness_A": 19.0, "surface_cell": {"a": 6.63, "b": 7.88, "gamma": 90.0}}}, "ground_state": {"method": "r²SCAN", "program": "dft", "energy_above_hull_meV_per_atom": 7, "magnetic_order": "none"}, "notes_on_the_results": {"notes": ["Another cut of this face gives 0.53 J/m², as the mean of its two sides."]}, "run_times": {"this_property": ["The learned potential PET-OMat, first guess at the structure, which DFT may not use (8 atoms): 9 s on 4 vCPUs (AMD EPYC).", "The learned potential PET-OMat, screening and relaxations of candidate slabs, 3 runs (at most 128 atoms): from 60 s (1 face) to 5.8 min (14 faces) on 16 vCPUs (Intel Xeon), summing to 8.2 min.", "r²SCAN single point, 24 runs: from 15 s (16 atoms, 105 k-points) to 12 min (96 atoms, 35 k-points, cell with vacuum) on 16 vCPUs (AMD EPYC), summing to 45 min.", "r²SCAN single point, 4 runs: from 21 s (24 atoms, 9 k-points, cell with vacuum) to 50 s (16 atoms, 132 k-points) on 4 vCPUs (AMD EPYC), summing to 1.9 min.", "r²SCAN relaxation in a fixed cell, 8 runs (cell with vacuum): from 14 s (24 atoms, 16 k-points, 5 steps) to 3.9 min (96 atoms, 6 k-points, 10 steps) on 16 vCPUs (AMD EPYC), summing to 12 min.", "r²SCAN single point with band energies, 4 runs (cell with vacuum): from 57 s (32 atoms, 36 k-points, bands at 38 k-points) to 4.5 min (96 atoms, 12 k-points, bands at 17 k-points) on 16 vCPUs (AMD EPYC), summing to 9.8 min.", "r²SCAN single point with band energies, 2 runs (8 atoms, bands at 1 k-point): 7 s (5×5×5 k-mesh) and 8 s (128 k-points) on 4 vCPUs (AMD EPYC).", "HSE06 single point with band energies (8 atoms, 5×5×5 k-mesh, bands at 2 k-points): 35 s on 16 vCPUs (AMD EPYC).", "HSE06 single point, 3 runs (cell with vacuum): from 3.8 min (24 atoms, 9 k-points) to 24 min (48 atoms, 6 k-points) on 16 vCPUs (AMD EPYC), summing to 38 min.", "HSE06 single point (64 atoms, 6 k-points, cell with vacuum): 52 min on 32 vCPUs (AMD EPYC).", "Together these used 58 vCPU-hours.", "These runs were for 5 cuts of its faces together."]}}